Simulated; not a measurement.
{"formula": "SrBiUO2", "space_group": "I4mm", "property": "magnetic ground state among collinear orders", "method": {"name": "r²SCAN", "program": "dft", "known_error": "On compounds of Ce, Yb and the actinides in our tests, it told rightly whether a magnet has a net moment or is an antiferromagnet in 29 of 41, and gave moments to 30 of 43 that have no magnetic order. Its competing phases and elements may have used any of our builds. Put on one zero, their energies agreed within 0.13 meV per atom in nine of ten, but about one magnetic run in fifty ended in another state."}, "notes": ["The moments are spins alone, and a site's is that within a sphere whose radius is about 0.4 of its atom's shortest bond.", "The values with spin–orbit coupling rest on a further run, with no atom moved and the spins started along c. All the others leave it out. A small change in an actinide's spin doesn't show that the coupling matters little.", "The polarisation is averaged over about 0.1 eV.", "A partly filled 5f shell has several states in r²SCAN, and a calculation can end in one that is up to 0.1 eV per atom above the lowest, with another gap and another ranking of the magnetic orders. In our tests, r²SCAN's volumes for metals with moments on uranium ran from 4% too small to 7% too large.", "The moments on uranium are the spins alone, without the orbital moment, which opposes the spin and is usually as large or larger. The real moments on uranium, and their order, may be quite different, and in many such metals they vanish.", "DFT can miss strong correlation in the 5f bands of uranium, so the real states at the Fermi level may be quite different.", "Without a U, r²SCAN can turn an insulating oxide or halide with moments into a metal.", "r²SCAN can give a metal moments that are too large, or that the real one lacks, and can choose the wrong order."], "caution": "Some of these results are doubtful; see the notes after them.", "structure": {"cell": {"a": 3.958, "c": 14.06}, "sites": [["Sr", "2a", 0, 0, 0], ["Bi", "2a", 0, 0, 0.338], ["U", "2a", 0, 0, 0.6764], ["O", "4b", 0, 0.5, 0.109]], "relaxed_in": "r²SCAN", "starting_structure": "a calculated one from the Alexandria database"}, "values": {"magnetic_order": "ferromagnetic", "kind_of_order_is_decided_in_this_method": true, "net_moment_μB_per_formula_unit": 1.86, "magnetisation_T": 0.2, "site_moments_μB": {"Bi": -0.06, "U": 1.55, "O": -0.05}, "spin_polarisation_at_fermi_level_percent": 52, "with_spin_orbit": {"sizes_of_spin_moments_μB": {"U": 1.43}, "net_spin_moment_μB_per_formula_unit": 1.85}, "without_it_on_the_same_k_points": {"sizes_of_spin_moments_μB": {"U": 1.55}, "net_spin_moment_μB_per_formula_unit": 1.91}, "list_of_orders": [{"order": "parallel spins", "energy_meV_per_magnetic_atom": 0}, {"order": "spins opposed in all of the U–U pairs at 3.96 Å and half at 7.57 Å", "energy_meV_per_magnetic_atom": 3.4}, {"order": "spins opposed in none of the U–U pairs at 3.96 Å and all at 7.57 Å", "energy_meV_per_magnetic_atom": 6.3}, {"order": "spins opposed in half of the U–U pairs at 3.96 Å and half at 7.57 Å", "energy_meV_per_magnetic_atom": 7.5}]}, "ground_state": {"method": "r²SCAN", "program": "dft", "energy_above_hull_meV_per_atom": 52}, "notes_on_the_results": {"notes": ["By their coarse meshes of k-points, the list's energies can be several meV off.", "This is the lowest state found from nine collinear starts. The list's distances and energies, per U, are from rougher runs with fewer k-points, on the structure relaxed from parallel spins. With the full k-points, and relaxed only where that promised a gain, the best other state lies 10.8 meV per U higher. The list leaves out the state without moments, which lies at +804.", "Spin–orbit coupling takes the ground state's density of states at the Fermi level from 0.31 to 0.47 per eV per atom."]}}